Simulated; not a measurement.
{"formula": "Hg2SnSiP4", "space_group": "I-4", "property": "Seebeck coefficient against doping and temperature", "of": {"carriers": "holes"}, "method": {"name": "Boltzmann equation at a constant relaxation time, on r²SCAN's bands with spin–orbit coupling", "program": "The DFT code and BoltzTraP2 26.3.1", "known_error": "In our tests on 18 doped crystals with gaps under 1 eV in r²SCAN, it missed 76 measured coefficients by 24 μV/K in the median, and nine in ten by under 100."}, "notes": ["BoltzTraP2 interpolated the bands from 335 k-points that symmetry leaves distinct, and misses further points near the edges by about 2 meV.", "Each mass is that of one parabolic band with as many holes and the same conductivity or Seebeck coefficient. Those are of the holes alone, and count the undoped crystal's own among them.", "The values without an axis are for grains of all orientations side by side.", "While one sign of carrier conducts, the coefficient depends on how the relaxation time changes with energy, and not on its length. The second set of values has scattering in proportion to the density of states, which in doped crystals missed measurements by more, nearly always falling short, and sometimes had the wrong sign.", "The highest power factor is sought among the dopings of 10¹⁷ to 10²¹ per cm³ that give the coefficient the carriers' own sign, and leave the Fermi level within 0.5 eV of the gap.", "Doping only moves the Fermi level in the static crystal's bands, which is crude at 10²¹ per cm³. Phonon drag and polarons are left out, and whether the crystal can be so doped or so heated isn't calculated."], "caution": "Some of these results are doubtful; see the notes after them.", "values": {"net_doping_per_cm3": [1e+18, 1e+19, 1e+20, 1e+21], "seebeck_coefficient_microvolt_per_K": {"300 K": [526, 334, 167, 58], "600 K": [647, 450, 260, 106], "900 K": [460, 509, 318, 143]}, "seebeck_coefficient_with_scattering_by_density_of_states_microvolt_per_K": {"300 K": [394, 212, 94, 14], "600 K": [508, 346, 171, 41], "900 K": [-463, 241, 227, 73]}, "seebeck_coefficient_by_axis_microvolt_per_K": {"a": {"300 K": [541, 346, 168, 60], "600 K": [650, 453, 262, 108], "900 K": [449, 511, 320, 145]}, "c": {"300 K": [504, 316, 165, 56], "600 K": [641, 445, 257, 103], "900 K": [481, 506, 314, 140]}}, "conductivity_over_relaxation_time_1e18_per_ohm_m_s": {"300 K": [0.054, 0.53, 5.1, 43], "600 K": [0.048, 0.48, 4.7, 40], "900 K": [0.053, 0.42, 4.1, 35]}, "conductivity_over_relaxation_time_by_axis_1e18_per_ohm_m_s": {"a": {"300 K": [0.048, 0.49, 4.9, 41], "600 K": [0.045, 0.45, 4.5, 38], "900 K": [0.052, 0.4, 3.9, 34]}, "c": {"300 K": [0.066, 0.63, 5.5, 47], "600 K": [0.053, 0.52, 5.1, 42], "900 K": [0.056, 0.45, 4.4, 37]}}, "undoped_seebeck_coefficient_microvolt_per_K": {"600 K": -440, "900 K": -288}, "undoped_seebeck_coefficient_with_scattering_by_density_of_states_microvolt_per_K": {"600 K": -613, "900 K": -387}, "undoped_seebeck_coefficient_by_axis_microvolt_per_K": {"a": {"600 K": -454, "900 K": -300}, "c": {"600 K": -411, "900 K": -264}}, "undoped_conductivity_over_relaxation_time_1e18_per_ohm_m_s": {"600 K": 0.0024, "900 K": 0.057}, "undoped_conductivity_over_relaxation_time_by_axis_1e18_per_ohm_m_s": {"a": {"600 K": 0.0024, "900 K": 0.058}, "c": {"600 K": 0.0024, "900 K": 0.056}}, "undoped_carriers_of_each_sign_per_cm3": {"600 K": 7100000000000000.0, "900 K": 2.1e+17}, "fermi_level_below_the_valence_band_top_eV": {"300 K": [-0.08, -0.02, 0.06, 0.22], "600 K": [-0.24, -0.12, 0.01, 0.2], "900 K": [-0.42, -0.24, -0.06, 0.17]}, "conductivity_mass_in_electron_masses": {"300 K": [0.52, 0.53, 0.55, 0.66], "600 K": [0.59, 0.59, 0.6, 0.71], "900 K": [0.68, 0.68, 0.69, 0.8]}, "seebeck_mass_in_electron_masses": {"300 K": [1.3, 1.3, 1.5, 2.0], "600 K": [1.6, 1.7, 1.7, 1.9], "900 K": [1.8, 1.8, 1.8, 1.9]}, "highest_power_factor_over_relaxation_time_1e10_W_per_m_K2_s": {"300 K": 16, "600 K": 46, "900 K": 73}, "doping_at_that_power_factor_per_cm3": {"300 K": 3e+20, "600 K": 6e+20, "900 K": 8e+20}, "seebeck_coefficient_at_that_power_factor_microvolt_per_K": {"300 K": 107, "600 K": 132, "900 K": 156}, "gap_of_these_bands_eV": 0.77}, "structure": {"cell": {"a": 5.782, "c": 11.119}, "sites": [["Hg", "2a", 0, 0, 0], ["Hg", "2c", 0, 0.5, 0.25], ["Sn", "2b", 0, 0, 0.5], ["Si", "2d", 0, 0.5, 0.75], ["P", "8g", 0.225, 0.2711, 0.6338]], "relaxed_in": "r²SCAN", "starting_structure": "a calculated one from the Open Quantum Materials Database"}, "ground_state": {"method": "r²SCAN", "program": "dft", "energy_above_hull_meV_per_atom": 16, "magnetic_order": "none"}, "notes_on_the_results": {"notes": ["The undoped crystal's own electrons and holes change the coefficient by 10 μV/K or more up to 10¹⁸ per cm³ at 900 K, and the second set's often at heavier doping and lower temperature too. Those values hang on the gap, and on giving electrons and holes the same relaxation time. r²SCAN usually makes a gap too narrow. HSE06 gives these bands a gap of 1.17 eV.", "The bands have a gap of 0.77 eV, against a gap of 0.78 eV without spin–orbit coupling.", "Within 0.3 eV of their top, the valence bands have maxima at Γ (one valley), at Γ (one valley, 0.09 eV lower), at Γ (one valley, 0.17 eV lower) and at a point near k = (0.01, 0.57, 0) (4 valleys, in one spin–orbit branch, 0.23 eV lower). Here k is in the reciprocal axes of the conventional cell. Valleys with a barrier of under 15 meV between them count as one. Where the coupling parts the spins, a valley that is named for a point may lie beside it.", "The undoped values hang on the gap, and the coefficient above all on the assumption that electrons and holes have the same relaxation time. At 600 K they hold only for a perfect crystal, since a real one's defects can outnumber so few carriers. At 300 K the gap is too wide for the sums to give them.", "The remaining notes are on the crystal's structure and ground state.", "Without spin–orbit coupling, a narrow gap in r²SCAN of a compound of Sb, Te, Hg or Tl can be too wide as well as too narrow."]}, "run_times": {"this_property": ["r²SCAN+SOC single point with band energies, 3 runs (8 atoms, 5×5×5 k-mesh): from 25 s (bands at 37 k-points) to 52 s (bands at 122 k-points) on 4 vCPUs, summing to 2.0 min.", "r²SCAN+SOC single point with band energies (8 atoms, 5×5×5 k-mesh, bands at 174 k-points): 43 s on 16 vCPUs (AMD EPYC).", "BoltzTraP2, band interpolation and Boltzmann transport (8 atoms, 14 bands, 335 irreducible k-points): 16 s on 4 vCPUs (AMD EPYC).", "BoltzTraP2, band interpolation and search for valleys (8 atoms, 14 bands, 335 irreducible k-points): 13 s on 4 vCPUs (Intel Xeon).", "Together these used 21 vCPU-minutes."]}}